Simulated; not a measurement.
{"series": "the step X–H → bare X + H on a nearby anion, in a cell of charge +1 (X is the site's own atom), at the dangling bonds in a stack of SiO₂ on Si₃N₄", "what_changes": "the site", "about": "These values are gathered from the members' own records, and the series may have further members that aren't given here. A pair of members is compared in the methods that have both. The methods disagree on it if two put it in opposite orders, each by more than any stated margin, and it's otherwise too close to tell if one is within that margin. Signs are counted likewise. A percentage is null where the mean size is within the margin. Agreement between methods doesn't show that they're right.", "quantities": [{"quantity": "the reverse barrier, in eV", "methods_and_checks": ["Plane-wave PAW DFT, with waves that fade out about a cutoff of 510 eV and end at 561, the one k-point (¼, ¼, ¼) and 0.01 eV of Gaussian smearing. A learned potential proposed each route, and r²SCAN and HSE06 each relaxed its ends and its elastic band, unless a member's note says otherwise. The other hybrids are single points on HSE06's path, and the other functionals on r²SCAN's. Each member has its own lowest route, so the partner atoms can differ, as well as what the series changes. A route has a start and an end. Each is this route's own local minimum, with the reactants or the products side by side, and their lowest form can lie well under it. Against 10 measured activation energies of H₂'s reaction with dangling bonds and of the H's loss, with zero-point terms, HSE06 was 0.35 eV off on average (16% of their size). That missed our marks, but beat predicting no change between like cases. The others' mean misses were: HISS 0.36 eV (17%), r²SCAN 0.39 eV (18%). At the Si and Ge of a channel, its barriers counted from H₂ in the gas were on average 0.33 eV too low (21%), and its energies to free an H atom 0.48 eV too high (18%). Some of the measured barriers count from H₂ dissolved in the oxide, which could move that first error by 0.1 eV (6%) either way. Those are all in Si, SiGe, SiC or SiO₂, and no other material's, passivant's or step's energy was checked. For SiO₂ on Si₃N₄, the HSE06 barrier for holes from amorphous Si₃N₄ into amorphous SiO₂, as a mean over its interfaces, is 0.28 eV (11%) under one laboratory's measurement. At the nitride's K centre (a dangling bond on Si with three N behind it), HSE06 had the neutral's spin on that Si, as measured, at 6 of 6 sites, and the measured negative U at 2 of 6 sites (with no value at 1). The mean of its two levels was 1.22 eV too low (27% of the gap). This is no independent check. "], "members": [{"member": "a dangling bond on N, backed by two Si, at H79, 4.9 Å into the amorphous Si₃N₄ from interface 1, Si₃N₄ under SiO₂", "note": "In HSE06 an atom over 5 Å away moves by over 0.4 Å between the ends, so the energies may include a change in the stack itself. In r²SCAN another route's end, with the products placed otherwise, lies 0.11 eV under this one's, so the barrier from there is that much higher.", "HSE06": 0.74, "r²SCAN": 0.58}, {"member": "a dangling bond on Si, backed by three N, at H95, 2.0 Å into the amorphous Si₃N₄ from interface 1, Si₃N₄ under SiO₂", "note": "In HSE06 an atom over 5 Å away moves by over 0.4 Å between the ends, so the energies may include a change in the stack itself.", "HSE06": 0.73, "HISS": 0.96, "r²SCAN": 0.47}, {"member": "a dangling bond on Si, backed by two N and one O, at H93, 0.7 Å into the amorphous Si₃N₄ from interface 2, Si₃N₄ under SiO₂", "note": "In r²SCAN another route's start, with the reactants placed otherwise, lies 0.13 eV under this one's, so the barrier from there is that much higher.", "HSE06": 2.43, "HISS": 2.58, "r²SCAN": 2.38}], "agreement": {"margin": 0.05, "all methods": {"on_each_member's_sign": {"agree": 3, "disagree": 0}, "on_each_pair's_order": {"agree": 2, "disagree": 0, "too_close_to_tell": 1}}, "r²SCAN against HSE06": {"on_each_member's_sign": {"agree": 3, "disagree": 0}, "on_each_pair's_order": {"agree": 2, "disagree": 0, "too_close_to_tell": 1}, "mean_difference": -0.157, "mean_absolute_difference_as_percent_of_the_mean_size": 12.1, "mean_absolute_difference_in_changes_between_members_as_percent_of_their_mean_size": 12.4}, "HISS against HSE06": {"on_each_member's_sign": {"agree": 2, "disagree": 0}, "on_each_pair's_order": {"agree": 1, "disagree": 0}, "mean_difference": 0.19, "mean_absolute_difference_as_percent_of_the_mean_size": 12.0, "mean_absolute_difference_in_changes_between_members_as_percent_of_their_mean_size": 4.7}}}, {"quantity": "the top's height over the separated reactants, with the site neutral, any molecule in the gas and any carrier at the band edge of amorphous Si₃N₄, in eV", "methods_and_checks": ["Plane-wave PAW DFT, with waves that fade out about a cutoff of 510 eV and end at 561, the one k-point (¼, ¼, ¼) and 0.01 eV of Gaussian smearing. A learned potential proposed each route, and r²SCAN and HSE06 each relaxed its ends and its elastic band, unless a member's note says otherwise. The other hybrids are single points on HSE06's path, and the other functionals on r²SCAN's. Each member has its own lowest route, so the partner atoms can differ, as well as what the series changes. A route has a start and an end. Each is this route's own local minimum, with the reactants or the products side by side, and their lowest form can lie well under it. Against 10 measured activation energies of H₂'s reaction with dangling bonds and of the H's loss, with zero-point terms, HSE06 was 0.35 eV off on average (16% of their size). That missed our marks, but beat predicting no change between like cases. The others' mean misses were: HISS 0.36 eV (17%), r²SCAN 0.39 eV (18%). At the Si and Ge of a channel, its barriers counted from H₂ in the gas were on average 0.33 eV too low (21%), and its energies to free an H atom 0.48 eV too high (18%). Some of the measured barriers count from H₂ dissolved in the oxide, which could move that first error by 0.1 eV (6%) either way. Those are all in Si, SiGe, SiC or SiO₂, and no other material's, passivant's or step's energy was checked. For SiO₂ on Si₃N₄, the HSE06 barrier for holes from amorphous Si₃N₄ into amorphous SiO₂, as a mean over its interfaces, is 0.28 eV (11%) under one laboratory's measurement. At the nitride's K centre (a dangling bond on Si with three N behind it), HSE06 had the neutral's spin on that Si, as measured, at 6 of 6 sites, and the measured negative U at 2 of 6 sites (with no value at 1). The mean of its two levels was 1.22 eV too low (27% of the gap). This is no independent check. "], "members": [{"member": "a dangling bond on N, backed by two Si, at H79, 4.9 Å into the amorphous Si₃N₄ from interface 1, Si₃N₄ under SiO₂", "note": "In HSE06 an atom over 5 Å away moves by over 0.4 Å between the ends, so the energies may include a change in the stack itself. In r²SCAN another route's end, with the products placed otherwise, lies 0.11 eV under this one's, so the barrier from there is that much higher.", "HSE06": 2.1, "r²SCAN": 2.41}, {"member": "a dangling bond on Si, backed by three N, at H95, 2.0 Å into the amorphous Si₃N₄ from interface 1, Si₃N₄ under SiO₂", "note": "In HSE06 an atom over 5 Å away moves by over 0.4 Å between the ends, so the energies may include a change in the stack itself.", "HSE06": 1.96, "HISS": 1.82, "r²SCAN": 2.33}, {"member": "a dangling bond on Si, backed by two N and one O, at H93, 0.7 Å into the amorphous Si₃N₄ from interface 2, Si₃N₄ under SiO₂", "note": "In r²SCAN another route's start, with the reactants placed otherwise, lies 0.13 eV under this one's, so the barrier from there is that much higher.", "HSE06": 1.7, "HISS": 1.46, "r²SCAN": 2.18}], "agreement": {"margin": 0.05, "all methods": {"on_each_member's_sign": {"agree": 3, "disagree": 0}, "on_each_pair's_order": {"agree": 3, "disagree": 0}}, "r²SCAN against HSE06": {"on_each_member's_sign": {"agree": 3, "disagree": 0}, "on_each_pair's_order": {"agree": 3, "disagree": 0}, "mean_difference": 0.387, "mean_absolute_difference_as_percent_of_the_mean_size": 20.1, "mean_absolute_difference_in_changes_between_members_as_percent_of_their_mean_size": 42.5}, "HISS against HSE06": {"on_each_member's_sign": {"agree": 2, "disagree": 0}, "on_each_pair's_order": {"agree": 1, "disagree": 0}, "mean_difference": -0.19, "mean_absolute_difference_as_percent_of_the_mean_size": 10.4, "mean_absolute_difference_in_changes_between_members_as_percent_of_their_mean_size": 38.5}}}]}